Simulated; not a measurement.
{"formula": "ZrSiP2", "space_group": "Pm", "property": "band gap", "method": {"name": "HSE06, without phonons or spin–orbit coupling", "program": "dft", "known_error": "In our tests HSE06 closed several narrow gaps, of up to 0.3 eV, and an optical one of 0.75 eV. A zero can also be false where the real crystal has a lower symmetry."}, "caution": "The crystal's structure or ground state is in some doubt; see the notes after the results.", "values": {"band_gap_eV": 0.0}, "structure": {"cell": {"a": 3.719, "b": 3.637, "c": 5.347, "beta": 110.03}, "sites": [["Zr", "1a", 0, 0, 0], ["Si", "1b", 0.3466, 0.5, 0.4138], ["P", "1a", 0.7317, 0, 0.4144], ["P", "1b", 0.4218, 0.5, 0.8438]], "relaxed_in": "r²SCAN", "starting_structure": "a calculated one from the Alexandria database"}, "ground_state": {"method": "r²SCAN", "program": "dft", "energy_above_hull_meV_per_atom": 26, "band_gap_eV": 0.0, "magnetic_order": "none"}, "notes_on_the_results": {"notes": ["The valence and conduction bands overlap, by at least 0.09 eV.", "The remaining notes are on the crystal's structure and ground state.", "The ground state's bands, in r²SCAN, touch or overlap only slightly, and that functional can close a real gap."]}, "run_times": {"this_property": ["HSE06 single point with band energies (4 atoms, 252 k-points, bands at 12 k-points): 15 s on 16 vCPUs (AMD EPYC)."]}}